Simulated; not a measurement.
{"formula": "AgRuO4F", "space_group": "C2/m", "property": "electric field gradients and quadrupole couplings", "method": {"name": "r²SCAN", "program": "dft", "known_error": "In our tests on 74 crystals, 83 quadrupole couplings of various elements lay typically 10% from the measured ones, and within 25% four times in five, though small ones can be far off."}, "notes": ["The gradients are for atoms at rest. Vzz is the tensor's principal value of largest size. A coupling is the size of eQVzz/h, for the isotope's tabulated quadrupole moment Q (Stone, IAEA, INDC(NDS)-0833, 2021). A site's number counts its element's sites in the structure's order.", "The remaining notes are on the crystal's structure and ground state.", "r²SCAN puts Cu's and Ag's filled d levels too high, so such a compound's gap is typically 0.8 to 1.5 eV too narrow, and can close."], "caution": "Some of these results are doubtful; see the notes after them.", "structure": {"cell": {"a": 9.02, "b": 7.523, "c": 7.861, "beta": 117.78}, "sites": [["Ag", "4i", 0.2004, 0, 0.1666], ["Ru", "4i", 0.3632, 0, 0.7157], ["O", "4i", 0.3469, 0, 0.4899], ["O", "4i", 0.4252, 0, 0.1251], ["O", "8j", 0.2274, 0.3124, 0.2575], ["F", "4i", 0.0473, 0, 0.8528]], "relaxed_in": "r²SCAN", "starting_structure": "a calculated one from the Alexandria database"}, "values": {"sites": {"Ag": {"Vzz_1e21_V_per_m2": 4.68, "asymmetry": 0.26}, "Ru": {"Vzz_1e21_V_per_m2": -4.89, "asymmetry": 0.02, "isotope": "101Ru", "quadrupole_coupling_size_MHz": 54.3, "highest_NQR_line_MHz": 16.3}, "O1": {"Vzz_1e21_V_per_m2": 7.93, "asymmetry": 0.1, "Vzz_axis": "towards a neighbouring Ru", "isotope": "17O", "quadrupole_coupling_size_MHz": 4.91, "highest_NQR_line_MHz": 1.47}, "O2": {"Vzz_1e21_V_per_m2": 6.85, "asymmetry": 0.42, "Vzz_axis": "at 12° to its shortest bond (to Ru)", "isotope": "17O", "quadrupole_coupling_size_MHz": 4.24, "highest_NQR_line_MHz": 1.23}, "O3": {"Vzz_1e21_V_per_m2": 6.21, "asymmetry": 0.59, "Vzz_axis": "towards a neighbouring Ru", "isotope": "17O", "quadrupole_coupling_size_MHz": 3.84, "highest_NQR_line_MHz": 1.09}, "F": {"Vzz_1e21_V_per_m2": -7.47, "asymmetry": 0.86}}}, "ground_state": {"method": "r²SCAN", "program": "dft", "energy_above_hull_meV_per_atom": 90, "magnetic_order": "none"}, "notes_on_the_results": {"notes": ["By Löwdin's projections, O1's p orbital along the axis of Vzz holds 1.42 electrons, and the two across it 1.61 each on average; O2's p orbital along the axis of Vzz holds 1.44 electrons, and the two across it 1.62 each on average; O3's p orbital along the axis of Vzz holds 1.42 electrons, and the two across it 1.58 each on average. These counts move charge from anions to cations, so they compare only between sites with like neighbours, and to about 0.03 electron. In our tests an imbalance of under 0.2 electron followed the gradient poorly.", "Where the asymmetry is near 1, Vzz's sign and axis say little."]}, "run_times": {"this_property": ["r²SCAN single point with electric field gradients (14 atoms, 175 k-points): 21 s on 4 vCPUs (AMD EPYC).", "r²SCAN single point (14 atoms, 175 k-points): 30 s on 4 vCPUs (AMD EPYC).", "Together these used 3.4 vCPU-minutes."]}}